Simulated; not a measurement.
{"title": "Solution and diffusion of N in amorphous WN", "host": "amorphous WN", "guest": "N", "method": "Plane-wave PAW DFT in VASP 6.6.1, as means over periodic cells of 100 to 120 atoms that learned potentials quenched. The learned potential PET-MAD-S 1.6 mapped the guest's sites and hops. r²SCAN chose among them, and relaxed the lowest site and the highest saddle. PBEsol and RPBE are single points on those structures, scaled to their own volumes of the host, and may themselves prefer others. The searches, relaxations and vibrations used 400 eV, the k-point (¼, ¼, ¼), Gaussian smearing of 0.15 eV and, for most elements, cheaper PAW files. The final single points used 500 eV, a shifted 2×2×2 mesh and smearing of 0.1 eV, extrapolated to none, with the files N_GW_new, W_sv. Atoms were moved without spin. r²SCAN's final run was repeated from starting moments for the glass alone, and for another structure if that or a rough test of its own gained over 0.01 eV. The lower counts, and the other methods have no spin. r²SCAN favours moments, so a few μB in a cell needn't mean that the real glass is magnetic. The potential's own forces on the glass alone were subtracted from it, and we added weak springs against the glass's rearrangements, which it puts too low. Sites and tops were ranked by DFT's single points, less the potential's estimate of their further relaxation, and it also chose the steps of DFT's relaxations. The highest saddle was converged on DFT's forces, has a negative curvature along its mode, and was relaxed to both sides. The energies of the other sites and tops are r²SCAN's single points at structures that the potential relaxed, and so are too high, and can lie over the converged saddle. The chain's neighbours and jumps are all the potential's, and its sample of places is spread evenly over the potential's ranking.", "lab_check": "This sort of case hasn't been checked against measurements. For H in metallic glasses, the same calculation mostly gave barriers that were too high, by 30 to 80%, and too low a D.", "known_errors": "Six cells with H, O or F were repeated in r²SCAN in four ways: on a 3×3×3 mesh, at 600 eV with more exact PAW files, relaxed on the final settings, and in a second program (our DFT code). The activation energy of diffusion moved by at most 0.08 eV or 6%, and the solution energy by at most 0.03 eV or 14% for H, and 0.11 eV or 3% for O and F. The search can err by more. A harder map, from another seed, changed neither energy in three cells with H. In six with O or F it left the solution energy alone, and changed the activation energy by −7 to +3%, or once by −13% through a fall of the glass's own. In three with Cl it moved the solution energy by −0.9 to +0.2 eV (up to 70%), and the activation energy by −8 to +39%. Relaxing four more sites in DFT gave a lower total energy in 2 of 12 cells with O or F, by 8 and 24% of the activation energy, perhaps through falls of the glass's own. No other guest had these tests. They came before a further search, with the guest in each host atom's place, which a cell names if it had it. Between the cells of one glass, the activation energy of diffusion has a standard deviation of about 15%. The solution energy's is 0.06 eV for H in alloys and 0.2 eV in nitrides and carbides (of a typical 0.4 eV), 0.2 to 0.3 eV for N, O and F (about 10%), 0.3 to 0.4 eV for B, C and Cl (35 to 50%), and 0.2, 0.45 and 0.7 eV for He, S and Ar (about 20%). Br's is 0.7 eV, as large as its typical value. A smaller difference between two hosts may be chance.", "the_host": {"cells": "3 periodic cells with no surface, chosen from four or five for a low energy and no strong Bragg peak, though so small a cell can be partly ordered or demixed. Learned potentials quenched them from the melt (NEP89, under 1 GPa, at about 200 and 500 K/ps; PET-MAD-S 1.6 at about 300 K/ps), with springs to keep hot anions from pairing. The learned PET-MAD-S 1.6 annealed each briefly and kept whichever of 360 or more local disturbances, swaps of unlike atoms among them, lowered it, and r²SCAN relaxed it to about zero stress, in our DFT code, which also gave its density and modulus. Such a glass can still settle further, and a deposited film can be more porous, less pure or crystalline.", "atoms_in_a_cell": {"N": 56, "W": 56}, "density_g_cm3": 14.01, "rough_bulk_modulus_GPa": 280.0}, "definitions": "The guest is one added, neutral atom in a cell of fixed size. No atom is taken out, so a slow reaction with the film could end lower. Its solution energy is that of the lowest site found, over the glass and one atom's share of N₂ gas, in the same method. The activation energy of permeation is that of the highest saddle on the lowest chain of hops found that repeats without end, in whichever direction is easiest, from the same zero, and can be negative. That of diffusion is the difference of the two. Both are for a dilute guest that has found the lowest site, with no pores, surfaces or other guests, and none of the three includes vibrations. A chain restores the glass once in each period, so any easier way that leaves it changed, as by trading places with its atoms, is missed. Sites at which the potential shows that the glass has had a fall of its own aren't used. Where DFT still finds that the glass's moves at the site or the saddle lower it without the guest, that energy counts from the lower glass. The guest's own damage can hide such a fall, and none is taken out of the total energies of the chain and the other places. Vibrations are the guest's own, harmonic, with the host held, and at the saddle the two highest count. All three can be real there, since the unstable mode also moves the host. A zero-point term is to be added to its energy. D can be off by several orders of magnitude, and by most when cold. It's the chain's mean squared jump times the quantum harmonic rate from the lowest site over the highest saddle, with no tunnelling, no other sites filled and no other saddles. Its mean over the cells is geometric. A partial volume comes from the rise in pressure and the host's rough bulk modulus, and so does the estimated change at a relaxed volume, which isn't included in any value. Neighbours are at most 15% farther than the nearest atom, or 28% once each distance is divided by the sum of the two covalent radii. atoms_near gives the x, y and z from the guest, in Å, of the atoms within 3.4 Å. Charges are Bader's.", "means_over_the_cells": {"solution_energy_eV": {"r²SCAN": -0.59, "PBEsol": -0.74, "RPBE": -0.08}, "activation_energy_of_permeation_eV": {"r²SCAN": 2.19, "PBEsol": 1.7, "RPBE": 2.46}, "activation_energy_of_diffusion_eV": {"r²SCAN": 2.76, "PBEsol": 2.37, "RPBE": 2.53}, "zero-point_terms_eV": {"r²SCAN": {"solution_energy": 0.03, "activation_energy_of_permeation": 0.01, "activation_energy_of_diffusion": -0.02}}, "log10_of_D_in_m²_per_s": {"25 °C": {"r²SCAN": -53.1, "PBEsol": -46.6, "RPBE": -49.2, "spread": 6.5}, "100 °C": {"r²SCAN": -43.7, "PBEsol": -38.5, "RPBE": -40.6, "spread": 5.2}, "400 °C": {"r²SCAN": -27.2, "PBEsol": -24.3, "RPBE": -25.4, "spread": 2.9}}, "log10_of_the_ideal_gas's_pressure_in_bar_that_half_fills_the_lowest_site": {"25 °C": {"r²SCAN": -10.6, "PBEsol": -15.7, "RPBE": 6.6, "spread": 22.3}, "100 °C": {"r²SCAN": -6.6, "PBEsol": -10.6, "RPBE": 7.1, "spread": 17.8}, "400 °C": {"r²SCAN": 0.4, "PBEsol": -1.8, "RPBE": 8.0, "spread": 9.9}}}, "methods_agree_on_the_sign_of": {"solution_energy": true, "activation_energy_of_permeation": true}, "methods'_spread_as_a_%_of_the_activation_energy_of_diffusion": 14, "by_cell": {"cell 1": {"search": "On the potential, 220 starts, 100 shakes of the lower sites and 390 rough paths gave sites at 158 places over 1 Å apart, and 54 saddles. No saddles were found to join 21 of the paths that were refined, which count by their highest points. Of its 252 minima, 20 weren't used, as the glass there had made a move that, on the potential, also lowers it without the guest.", "solution_energy_eV": {"r²SCAN": -0.57, "PBEsol": -0.62, "RPBE": -0.04}, "activation_energy_of_permeation_eV": {"r²SCAN": 2.1, "PBEsol": 1.74, "RPBE": 2.39}, "activation_energy_of_diffusion_eV": {"r²SCAN": 2.67, "PBEsol": 2.36, "RPBE": 2.43}, "r²SCAN": {"lowest_site": {"neighbours_Å": "W 2.00, W 2.05, W 2.06, W 2.15", "charge_e": -1.36, "cell's_moment_μB": {"with_the_guest": 0.0, "glass_alone": 0.0}, "wavenumbers_per_cm": "457, 539, 750", "partial_volume_Å³": 4.6, "estimated_change_at_a_relaxed_volume_eV": -0.07, "host's_largest_move_Å": "W 0.16", "without_the_guest": "the glass relaxes back", "atoms_near": "W 1.27 -1.37 0.70; W -1.67 -0.65 1.01; W -0.29 2.00 -0.39; W -0.86 -1.19 -1.57; N -0.46 -2.45 0.05; N -1.53 0.88 -1.83; N -1.69 1.59 1.11; N 0.68 -0.38 -2.51; N -0.29 -1.17 2.34; N 2.04 0.12 1.94; N 1.88 1.78 -1.13; W 2.44 -0.10 -1.66; N 0.78 2.64 1.26; N 2.13 -2.14 -0.94; W 3.10 1.13 0.53"}, "highest_saddle": {"neighbours_Å": "N 1.75, W 1.86, W 1.93", "charge_e": -0.82, "cell's_moment_μB": {"with_the_guest": 0.0, "glass_alone": 0.0}, "wavenumbers_per_cm": "224i, 386, 850", "partial_volume_Å³": 5.1, "estimated_change_at_a_relaxed_volume_eV": -0.07, "host's_largest_move_Å": "W 0.36", "without_the_guest": "the glass relaxes back", "atoms_near": "N -0.01 -1.47 -0.95; W 1.15 1.31 -0.63; W -0.96 -1.31 1.05; N 1.35 1.57 1.40; N -2.45 0.14 0.64; N 1.10 -1.45 1.87; N 2.60 -0.39 -0.81; N -0.37 2.57 -1.10; W 1.35 -0.92 -2.39; W -1.33 -1.08 -2.50; N -2.12 0.66 -2.08; W 0.83 0.40 3.00; W 3.03 -1.00 1.08"}, "total_energies_over_the_lowest_site's_on_the_searches'_settings_eV": {"an_even_sample_of_the_places": [["4 W", 0.5], ["5 W", 1.6], ["4 W", 1.64], ["2 N, 5 W", 1.86], ["4 W", 3.03], ["1 N, 2 W", 3.18], ["1 N, 3 W", 3.47], ["4 W", 3.54], ["1 N, 3 W", 4.07], ["2 N, 3 W", 5.0]], "one_period_of_the_chain": [{"from": "5 W", "site_eV": 0.69, "jump_Å": 2.9, "through": "1 N, 2 W", "converged_saddle_eV": 2.64}, {"from": "1 N, 2 W", "site_eV": 2.47, "jump_Å": 0.8, "through": "1 N, 3 W", "rough_path's_top_eV": 2.87}, {"from": "1 N, 3 W", "site_eV": 2.31, "jump_Å": 1.6, "through": "1 N, 3 W", "top_eV": 2.23}, {"from": "4 W", "site_eV": 0.99, "jump_Å": 0.8, "through": "4 W", "top_eV": 0.97}, {"from": "4 W", "site_eV": 0.5, "jump_Å": 1.4, "through": "5 W", "top_eV": 0.82}, {"from": "5 W", "site_eV": 0.46, "jump_Å": 0.2, "through": "5 W", "top_eV": 1.95}, {"from": "5 W", "site_eV": 1.82, "jump_Å": 1.9, "through": "3 W", "top_eV": 2.18}, {"from": "1 N, 5 W", "site_eV": 0.83, "jump_Å": 2.7, "through": "3 W", "rough_path's_top_eV": 2.22}, {"from": "4 W", "site_eV": 1.35, "jump_Å": 0.2, "saddle": "none on the potential"}, {"from": "4 W", "site_eV": 1.17, "jump_Å": 1.5, "through": "5 W", "top_eV": 2.16}, {"from": "5 W", "site_eV": 2.01, "jump_Å": 2.0, "through": "5 W", "rough_path's_top_eV": 2.17}, {"from": "6 W", "site_eV": 2.08, "jump_Å": 0.9, "through": "4 W", "top_eV": 1.98}, {"from": "4 W", "site_eV": 1.75, "jump_Å": 1.2, "through": "4 W", "rough_path's_top_eV": 2.51}, {"from": "4 W", "site_eV": 2.51, "jump_Å": 0.5, "through": "4 W", "top_eV": 2.46}, {"from": "5 W", "site_eV": 2.04, "jump_Å": 1.6, "through": "1 N, 3 W", "converged_saddle_eV": 2.54}, {"from": "1 N, 4 W", "site_eV": 2.99, "jump_Å": 1.2, "through": "1 N, 4 W", "converged_saddle_eV": 2.55}, {"from": "5 W", "site_eV": 0.9, "jump_Å": 0.7, "through": "6 W", "top_eV": 2.42}, {"from": "5 W", "site_eV": 2.26, "jump_Å": 1.5, "through": "3 W", "top_eV": 2.88}, {"from": "4 W", "site_eV": 1.25, "jump_Å": 2.7, "through": "4 W", "top_eV": 2.41}, {"from": "4 W", "site_eV": 1.22, "jump_Å": 0.8, "through": "4 W", "top_eV": 1.14}]}}}, "cell 2": {"search": "On the potential, 220 starts, 100 shakes of the lower sites and 786 rough paths gave sites at 171 places over 1 Å apart, and 36 saddles. No saddles were found to join 25 of the paths that were refined, which count by their highest points. Of its 285 minima, 3 weren't used, as the glass there had made a move that, on the potential, also lowers it without the guest.", "solution_energy_eV": {"r²SCAN": -0.64, "PBEsol": -0.88, "RPBE": -0.1}, "no_activation_energy": "DFT converged no saddle at the highest top of the lowest chain. r²SCAN's single point at the potential's structure for that top lies 3.54 eV over the lowest site, in total energy on the searches' settings.", "r²SCAN": {"lowest_site": {"neighbours_Å": "W 2.00, W 2.09, W 2.17, W 2.23, W 2.33", "charge_e": -1.44, "cell's_moment_μB": {"with_the_guest": 0.0, "glass_alone": 0.0}, "wavenumbers_per_cm": "486, 533, 689", "partial_volume_Å³": 3.1, "estimated_change_at_a_relaxed_volume_eV": -0.04, "host's_largest_move_Å": "W 0.74", "without_the_guest": "the glass relaxes to another state, at +0.59 eV on the searches' settings", "atoms_near": "W 1.89 0.45 -0.45; W -2.02 -0.27 0.43; W -0.43 -0.09 -2.12; W 0.63 -2.10 0.44; W 0.08 1.33 1.91; N -0.13 -2.04 -1.40; N -1.71 1.75 0.83; N 1.98 -1.00 1.37; N -1.07 -0.26 2.40; N -0.88 1.89 -1.80; N -1.46 -2.23 0.91; N -2.48 -0.32 -2.05; W -0.78 3.21 -0.22; W 1.87 -1.99 -2.02"}, "total_energies_over_the_lowest_site's_on_the_searches'_settings_eV": {"an_even_sample_of_the_places": [["4 W", 0.94], ["4 W", 1.49], ["1 N, 3 W", 1.65], ["1 N, 3 W", 2.75], ["1 N, 3 W", 3.32], ["1 N, 2 W", 2.96], ["1 N, 3 W", 3.56], ["1 N, 3 W", 3.93], ["1 N, 1 W", 3.51], ["1 N, 4 W", 4.02]]}}}, "cell 3": {"search": "On the potential, 220 starts, 100 shakes of the lower sites and 731 rough paths gave sites at 168 places over 1 Å apart, and 51 saddles. No saddles were found to join 38 of the paths that were refined, which count by their highest points.", "solution_energy_eV": {"r²SCAN": -0.56, "PBEsol": -0.71, "RPBE": -0.09}, "activation_energy_of_permeation_eV": {"r²SCAN": 2.29, "PBEsol": 1.67, "RPBE": 2.53}, "activation_energy_of_diffusion_eV": {"r²SCAN": 2.84, "PBEsol": 2.38, "RPBE": 2.62}, "r²SCAN": {"lowest_site": {"neighbours_Å": "W 1.99, W 1.99, W 2.07, W 2.23", "charge_e": -1.34, "cell's_moment_μB": {"with_the_guest": 0.0, "glass_alone": 0.0}, "wavenumbers_per_cm": "394, 594, 715", "partial_volume_Å³": 3.7, "estimated_change_at_a_relaxed_volume_eV": -0.05, "host's_largest_move_Å": "W 0.17", "without_the_guest": "the glass relaxes back", "atoms_near": "W -1.11 -1.65 0.13; W -1.55 1.22 -0.27; W 0.65 1.48 1.30; W 0.77 1.26 -1.67; N 2.12 1.42 -0.13; N 0.21 -2.54 -0.88; N 1.06 -0.02 2.55; N -2.02 -0.46 1.88; N -2.72 -0.47 -0.68; N -1.31 1.35 -2.26; N 1.70 -0.56 -2.40; N -1.23 2.50 1.25; N 2.84 -1.26 0.33; N -0.25 -2.55 1.83; W 1.76 -2.09 1.79; W 3.16 -0.05 -1.25"}, "highest_saddle": {"neighbours_Å": "W 1.95, W 2.01, W 2.08, N 2.16, W 2.26", "charge_e": -1.39, "cell's_moment_μB": {"with_the_guest": 0.0, "glass_alone": 0.0}, "wavenumbers_per_cm": "194i, 664, 814", "partial_volume_Å³": 1.4, "estimated_change_at_a_relaxed_volume_eV": -0.02, "host's_largest_move_Å": "N 1.61", "without_the_guest": "the glass relaxes to another state, at +0.34 eV on the searches' settings", "atoms_near": "W -1.40 -0.59 1.22; W -0.44 -1.09 -1.63; W 0.94 1.82 0.35; N 0.78 0.78 -1.86; W 2.05 -0.57 -0.77; N -0.21 0.96 2.17; W -1.17 1.56 -1.69; N -0.91 -2.43 0.14; W 1.27 -0.71 2.27; N 2.19 -1.94 0.69; N -0.51 -1.59 2.73; N -3.09 -1.08 0.07"}, "total_energies_over_the_lowest_site's_on_the_searches'_settings_eV": {"an_even_sample_of_the_places": [["5 W", 0.91], ["2 N, 5 W", 1.53], ["1 N, 3 W", 2.82], ["1 N, 3 W", 2.17], ["1 N, 3 W", 2.5], ["1 N, 3 W", 2.64], ["1 N, 3 W", 3.72], ["1 N, 4 W", 3.34], ["1 N, 3 W", 3.3], ["1 N, 4 W", 4.65]], "one_period_of_the_chain": [{"from": "4 W", "site_eV": 0.98, "jump_Å": 3.1, "through": "1 N, 4 W", "converged_saddle_eV": 2.87}, {"from": "5 W", "site_eV": 2.33, "jump_Å": 1.4, "through": "4 W", "rough_path's_top_eV": 3.19}, {"from": "4 W", "site_eV": 0.92, "jump_Å": 0.1, "through": "4 W", "top_eV": 1.52}, {"from": "4 W", "site_eV": 1.39, "jump_Å": 0.8, "saddle": "none on the potential"}, {"from": "4 W", "site_eV": 2.57, "jump_Å": 1.6, "through": "4 W", "rough_path's_top_eV": 2.4}, {"from": "4 W", "site_eV": 2.2, "jump_Å": 0.5, "through": "4 W", "top_eV": 2.4}, {"from": "4 W", "site_eV": 1.68, "jump_Å": 1.9, "through": "4 W", "rough_path's_top_eV": 2.65}, {"from": "4 W", "site_eV": 0.85, "jump_Å": 0.1, "through": "4 W", "top_eV": 0.62}, {"from": "4 W", "site_eV": 0.25, "jump_Å": 1.5, "through": "3 W", "top_eV": 1.68}, {"from": "2 N, 5 W", "site_eV": 1.53, "jump_Å": 0.6, "through": "1 N, 5 W", "top_eV": 1.8}, {"from": "4 W", "site_eV": 1.47, "jump_Å": 1.9, "through": "4 W", "top_eV": 2.86}, {"from": "4 W", "site_eV": 1.96, "jump_Å": 0.2, "through": "4 W", "top_eV": 2.05}, {"from": "4 W", "site_eV": 2.26, "jump_Å": 0.0, "saddle": "none on the potential"}, {"from": "4 W", "site_eV": 2.4, "jump_Å": 2.0, "through": "3 W", "top_eV": 3.23}, {"from": "2 N, 4 W", "site_eV": 1.64, "jump_Å": 1.9, "through": "4 W", "top_eV": 3.08}, {"from": "4 W", "site_eV": 1.89, "jump_Å": 0.1, "through": "4 W", "top_eV": 1.64}, {"from": "4 W", "site_eV": 1.07, "jump_Å": 2.5, "through": "3 W", "rough_path's_top_eV": 2.86}, {"from": "4 W", "site_eV": 1.0, "jump_Å": 0.2, "through": "4 W", "top_eV": 1.07}]}}}}, "doubts": ["The chain is one on which the added N atom itself travels. Trading places with the host's own N wasn't searched, and may be easier.", "Some of these results are doubtful; see the notes after them."], "notes_on_the_results": {"doubts": ["In cell 2, the guest at another site set off a fall of the glass's own, of 0.35 eV in r²SCAN on the searches' settings, so this cell isn't fully settled. Counted from that lower glass, the site was less deep.", "In cell 3, DFT didn't join one of the chain's converged saddles to both sites of its hop, so that hop may have a higher one.", "The mean activation energies are over only 2 of the 3 cells."]}, "run_times": ["r²SCAN relaxation of the glass alone, in VASP, 3 runs (112 atoms): 416 to 536 s each on 16 vCPUs (AMD EPYC, Intel Xeon).", "a map of the guest's sites and hops on the learned potential PET-MAD-S 1.6, 3 runs (113 atoms): 4,901 to 8,694 s each on 32 vCPUs (AMD EPYC).", "r²SCAN single points, relaxations and vibrations at the guest's sites, in VASP, 5 runs (113 atoms): 571 to 2,740 s each on 32 vCPUs (AMD EPYC, Intel Xeon).", "final r²SCAN single point without spin, in VASP, 11 runs (112 to 113 atoms): 663 to 1,559 s each on 32 vCPUs (AMD EPYC, Intel Xeon).", "final r²SCAN single point with spin, in VASP, 3 runs (112 atoms): 1,333 to 1,586 s each on 32 vCPUs (AMD EPYC, Intel Xeon).", "r²SCAN single points with and without spin, in VASP, 8 runs (112 to 113 atoms): 449 to 1,206 s each on 16 vCPUs (AMD EPYC, Intel Xeon).", "final PBEsol single point without spin, in VASP, 11 runs (112 to 113 atoms): 266 to 572 s each on 32 vCPUs (AMD EPYC, Intel Xeon).", "final RPBE single point without spin, in VASP, 11 runs (112 to 113 atoms): 316 to 602 s each on 32 vCPUs (AMD EPYC, Intel Xeon).", "r²SCAN relaxation of the glass with its guest taken out, in VASP, 13 runs (112 atoms): 552 to 1,290 s each on 16 vCPUs (AMD EPYC, Intel Xeon).", "r²SCAN single points, saddles and vibrations along the guest's chains of hops, in VASP, 3 runs (113 atoms): 14,182 to 14,535 s each on 32 vCPUs (AMD EPYC, Intel Xeon).", "r²SCAN single points of the guest's gas or crystal, in VASP (2 atoms): 238 s on 16 vCPUs (Intel Xeon).", "PBEsol single points of the guest's gas or crystal, in VASP (2 atoms): 214 s on 16 vCPUs (AMD EPYC).", "RPBE single points of the guest's gas or crystal, in VASP (2 atoms): 328 s on 16 vCPUs (AMD EPYC)."]}